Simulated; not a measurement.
{"formula": "ScUSe3", "space_group": "Cmcm", "property": "band gap", "method": {"name": "HSE06, without phonons or spin–orbit coupling", "program": "dft", "known_error": "In our tests HSE06 left no gap in two magnets that are measured to have one of about 1 eV or more."}, "notes": ["The calculation keeps the crystal's symmetry, so it could miss a gap that needs orbitals or charges to order, or atoms to pair.", "The remaining notes are on the crystal's structure and ground state.", "A partly filled 5f shell has several states in r²SCAN, and a calculation can end in one that is up to 0.1 eV per atom above the lowest, with another gap and another ranking of the magnetic orders.", "The ground state's moments on uranium are the spins alone, without the orbital moments that spin–orbit coupling brings. The real moments on uranium, and their order, may be quite different, or they may vanish.", "r²SCAN puts the filled 5f levels of uranium too high and the empty ones too low, which can close a gap.", "The ground state's band edges weren't searched for again with spin–orbit coupling, so its gap with that may be too wide. The ground state's two gaps alone don't show whether spin–orbit coupling has inverted the bands.", "r²SCAN can give a metal moments that are too large, or that the real one lacks, and can choose the wrong order."], "caution": "The crystal's structure or ground state is in some doubt; see the notes after the results.", "structure": {"cell": {"a": 3.924, "b": 12.783, "c": 9.696}, "sites": [["Sc", "4a", 0, 0, 0], ["U", "4c", 0, 0.2519, 0.25], ["Se", "4c", 0, 0.9204, 0.25], ["Se", "8f", 0, 0.3588, 0.5592]], "relaxed_in": "r²SCAN", "starting_structure": "a calculated one from the Open Quantum Materials Database"}, "values": {"band_gap_eV": 0.0}, "ground_state": {"method": "r²SCAN", "program": "dft", "energy_above_hull_meV_per_atom": 0, "band_gap_eV": 0.0, "band_gap_with_spin_orbit_eV": 0.17, "magnetic_order": "antiferromagnetic"}, "notes_on_the_results": {"notes": ["The bands touch, cross or nearly do, so any gap is under 0.05 eV.", "The band edges aren't followed once the gap has closed, so how far the bands overlap or have crossed is unknown.", "The remaining notes are on the crystal's structure and ground state.", "The ground state's bands, in r²SCAN, touch or overlap only slightly, and that functional can close a real gap."]}, "run_times": {"this_property": ["HSE06 single point with band energies, 2 runs (20 atoms, 63 k-points, bands at 8 k-points, spin-polarised): 12 to 22 min each on 32 vCPUs.", "PBEsol+U single point, 3 runs (20 atoms, 6 k-points, spin-polarised): 29 to 49 s each on 4 vCPUs (Intel Xeon), summing to 2.0 min.", "PBEsol+U search for the lowest filling of the orbitals (20 atoms, 6 k-points, spin-polarised, light settings): 1.9 min on 4 vCPUs (Intel Xeon).", "Together these used 18 vCPU-hours."]}}